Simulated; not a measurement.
{"stack_from_the_bottom_up": "NiAl(110) | WSi2(110)", "subject": "The electrical resistance and the adhesion of a clean, sharp join of two conductors, as at the floor of a via in a chip's wiring.", "series": ["Sharp joins with NiAl(110) (what changes is the other conductor, and with it the match of the lattices)", "Sharp joins with WSi2(110) (what changes is the other conductor, and with it the match of the lattices)"], "method": {"structure": "Plane-wave PAW r²SCAN in our DFT code, at 0 K, with a smooth cutoff centred on 480 eV and no spin–orbit coupling. The slab has 155 atoms and 91 Å², with vacuum beyond it and a dipole correction. Its crystals share one plane lattice, at which each bulk was relaxed along the normal. Each lead's outer planes keep that bulk's spacing, and the upper ones move as one block. The rest was relaxed with 10 k-points in the plane and 0.2 eV of Gaussian smearing, without spin.", "search": "The learned potentials PET-MAD-XS and PET-MAD proposed forms, in 360 relaxations and short anneals. Those varied each crystal's translation and twin, and the number of each lead's atoms at its face (by whole formula units), which come from or go to its bulk. 2 of 2 independent searches ended within 0.01 J/m² of PET-MAD's lowest. r²SCAN relaxed 6 forms, and the lowest that kept both leads' crystals whole is given. The faces, their terminations and orientation, and the repeat were chosen, and not searched. The interfaces were kept sharp, so mixing and reaction weren't tried.", "resistance": "Landauer transmission at zero bias between two semi-infinite perfect crystals, from plane-wave PAW DFT in our DFT code, in r²SCAN, PBEsol, LAK (the meta-GGA of Lebeda, Aschebrock and Kümmel) and PBEsol+SOC (with spin–orbit coupling), all on one structure. The junction's potential comes from a slab of 310 atoms, with about 15 Å or more of each crystal, k-points that span 38 Å or more, a Gaussian smearing of 0.1 eV and no search for lower electronic states. Each crystal's potential comes from a bulk run of its own. The plane waves fade out smoothly around 480 eV in r²SCAN, 360 eV in PBEsol, 570 eV in LAK and 360 eV in PBEsol+SOC. The conductance per area, G, is averaged over the electrons' energies at 300 K, with the atoms at rest, and is summed over 50 inequivalent k-points in r²SCAN, on a fixed mesh of 12×8. With G₁ and G₂ the perfect crystals' ballistic conductances, the specific resistance is 1/G − (1/G₁ + 1/G₂)/2, a formula that takes the arriving electrons' directions to be randomised. 1 fΩ m² is 10⁻¹⁵ Ω m².", "adhesion": "The work of adhesion parts two materials. A bare lead is left with a perfect, pure face, for which any atoms come from or go to its bulk. Each half keeps the stack's plane lattice, and was shaken and relaxed by r²SCAN, with no search for reconstructions. The energies are single points with 20 k-points and 0.15 eV of smearing, extrapolated to none, each with a search for lower electronic states, which tries other magnetic orders in r²SCAN only. PBEsol and RPBE use r²SCAN's structures, scaled evenly to their own mean volume of the two leads."}, "checks_and_errors": {"resistance": "This method missed its lab check. On sharp joins of 27 pairs of elemental metals, the main method differed from the resistances measured in cold, mostly sputtered multilayers by a factor of 1.8 on average, with 16 too high, and several off by over threefold. A magnet counted by a quarter of the sum of its two spins' resistances. Without the 4 pairs that mix most in those samples the mean factor was 1.6. Where two pairs' measurements differ by over 75%, it ordered them rightly 83% of the time. Through a layer of h-BN it was many orders of magnitude under the one measurement, whose transferred sheet may not have been in clean contact. We found no usable measurement for a conducting liner, a residue or a compound's join. As a second code, SIESTA with TBtrans repeated 88 of our smaller junctions in PBEsol, on the same structures and by the same formula. Of those, 53 had a liner or residue, and 81 were drawn at random. It gave no result on 2 more. It hadn't finished 2 more. Our DFT code's whole resistance differed from SIESTA's by a median 1.9%, and by at most 17%.", "adhesion": "Works of adhesion missed our lab check, on 12 similar pairs, nearly all with Cu. Clean cells at 0 K differed from the measurements, most of which were made hot, by 99% of their size on average (10 too high).", "our_tests_of_these_stacks": "In 12 stacks, longer leads with refined k-points moved the resistance by under 4%, but by 9% through graphene. In eight, denser k-points moved the work by under 1%. Relaxing 4 Å more of each lead moved the work by up to 3%, and the resistance by up to 4% in six joins and by 5, 9 and 21% through three crystalline films. In 12 joins drawn at random, a search of twice the effort from another seed found a form over 0.01 J/m² lower once, by 0.02 J/m². Another orientation can change both values far more. ", "limits": "A real join is often rough, mixed or contaminated. A small repeat has no widely spaced misfit dislocations, and fixes the crystals' orientation and strain."}, "layers_in_r²SCAN": {"lower NiAl": {"crystal": "CsCl type", "surface_cells": 8, "principal_strains_in_the_plane_percent": [-0.7, -1.6], "strain_along_the_normal_percent": 0.6}, "upper WSi2": {"crystal": "C11b", "surface_cells": 5, "principal_strains_in_the_plane_percent": [1.6, 0.7], "strain_along_the_normal_percent": -0.4, "least_angle_between_its_closest_rows_and_those_of_the_crystal_below_deg": 24}, "atoms_added_to_the_lower_and_the_upper_lead's_perfect_face": [0, 0]}, "resistance": {"by_method": {"r²SCAN": {"specific_resistance_fOhm_m2": 9.47, "conductance_per_fOhm_m2": 0.07298, "perfect_crystal's_ballistic_conductance_per_fOhm_m2": {"lower NiAl": 1.04, "upper WSi2": 0.133}, "percent_of_channels_reflected": {"lower NiAl": 93.0, "upper WSi2": 45.2}, "percent_that_must_reflect_for_want_of_a_channel_at_the_same_wavevector_of_this_cell": {"lower NiAl": 87.0, "upper WSi2": 1.0}, "change_in_the_resistance_on_every_other_k_point_percent": 1.8}, "PBEsol": {"specific_resistance_fOhm_m2": 9.6, "conductance_per_fOhm_m2": 0.07316, "perfect_crystal's_ballistic_conductance_per_fOhm_m2": {"lower NiAl": 1.05, "upper WSi2": 0.139}, "percent_of_channels_reflected": {"lower NiAl": 93.0, "upper WSi2": 47.4}, "percent_that_must_reflect_for_want_of_a_channel_at_the_same_wavevector_of_this_cell": {"lower NiAl": 87.0, "upper WSi2": 0.0}, "change_in_the_resistance_on_every_other_k_point_percent": 5.4}, "LAK": {"specific_resistance_fOhm_m2": 9.44, "conductance_per_fOhm_m2": 0.07269, "perfect_crystal's_ballistic_conductance_per_fOhm_m2": {"lower NiAl": 1.05, "upper WSi2": 0.13}, "percent_of_channels_reflected": {"lower NiAl": 93.0, "upper WSi2": 44.2}, "percent_that_must_reflect_for_want_of_a_channel_at_the_same_wavevector_of_this_cell": {"lower NiAl": 88.0, "upper WSi2": 0.0}, "change_in_the_resistance_on_every_other_k_point_percent": 1.8}, "PBEsol+SOC": {"specific_resistance_fOhm_m2": 10.2, "conductance_per_fOhm_m2": 0.0693, "perfect_crystal's_ballistic_conductance_per_fOhm_m2": {"lower NiAl": 1.05, "upper WSi2": 0.134}, "percent_of_channels_reflected": {"lower NiAl": 93.4, "upper WSi2": 48.3}, "percent_that_must_reflect_for_want_of_a_channel_at_the_same_wavevector_of_this_cell": {"lower NiAl": 87.0, "upper WSi2": 0.0}, "change_in_the_resistance_on_every_other_k_point_percent": 5.9}}, "range_across_methods_as_percent_of_their_mean": 8.1, "what_it_adds_to_a_via_of_10_by_10_nm_in_r²SCAN_ohm": 94.7, "specific_resistance_if_the_join_scattered_every_electron_at_random_from_r²SCAN's_leads_fOhm_m2": 4.23}, "adhesion": {"lower NiAl | upper WSi2": {"work_of_adhesion_J_m2": {"r²SCAN": 3.11, "PBEsol": 3.32, "RPBE": 2.6}, "work_functions_of_the_parted_faces_in_r²SCAN_eV": {"lower half": 4.83, "upper half": 4.25}}}, "other_low_forms": [{"r²SCAN_energy_over_the_given_form_J_m2": 0.011, "r²SCAN_specific_resistance_fOhm_m2": 8.89, "doubts": ["Some of these results are doubtful; see the notes after them."], "notes_on_the_results": {"doubts": ["In r²SCAN: a crystal has few channels. "]}}], "with_copper_for_comparison": {"Cu(111) | NiAl(110)": {"specific_resistance_fOhm_m2": {"r²SCAN": 0.364, "PBEsol": 0.358, "LAK": 0.374}, "work_of_adhesion_J_m2": {"r²SCAN": 2.78, "PBEsol": 2.93, "RPBE": 2.12}}, "Cu(111) | WSi2(110)": {"specific_resistance_fOhm_m2": {"r²SCAN": 11.6, "PBEsol": 10.9, "LAK": 11.8, "PBEsol+SOC": 11.1}, "work_of_adhesion_J_m2": {"r²SCAN": 3.0, "PBEsol": 3.28, "RPBE": 2.36}}}, "bonds_and_charges_in_r²SCAN": {"lower NiAl | upper WSi2": {"spacing_of_the_two_first_layers_A": 2.2, "their_ranges_of_heights_A": [0.63, 0.2], "pairs_of_the_two_materials": {"Al-Si": {"shortest_A": 2.67, "within_2.78_A": {"per_nm2": 8.8, "mean_A": 2.7}}, "Al-W": {"shortest_A": 2.56, "within_3.19_A": {"per_nm2": 8.8, "mean_A": 2.75}}, "Ni-Si": {"shortest_A": 2.26, "within_2.89_A": {"per_nm2": 15.4, "mean_A": 2.36}}, "Ni-W": {"shortest_A": 2.96, "within_3.3_A": {"per_nm2": 15.4, "mean_A": 3.04}}}, "atoms_at_the_interface": {"lower NiAl": {"Al": {"atoms": 8, "mean_bader_charge_e": 1.84}, "Ni": {"atoms": 8, "mean_bader_charge_e": -1.42}}, "upper WSi2": {"W": {"atoms": 5, "mean_bader_charge_e": -0.24}, "Si": {"atoms": 10, "mean_bader_charge_e": -0.06}}}}, "the leads' deeper relaxed planes": {"lower NiAl": {"Al": {"atoms": 16, "mean_bader_charge_e": 1.96}, "Ni": {"atoms": 16, "mean_bader_charge_e": -2.07}}, "upper WSi2": {"W": {"atoms": 10, "mean_bader_charge_e": 0.15}, "Si": {"atoms": 20, "mean_bader_charge_e": -0.06}}}, "net_bader_charge_e_per_nm2": {"lower NiAl": 1.7, "upper WSi2": -1.7}}, "notes": ["In r²SCAN, PBEsol, LAK and PBEsol+SOC: a crystal has few channels. "], "structure": {"about": "The relaxed slab. Its first 32 atoms and its next 30 are perfect crystal, which the lower and the upper lead continue.", "cell_A": [[7.9755, 0.0, 0.0], [-4.0271, 11.3706, 0.0], [0.0, 0.0, 33.0]], "atoms_A": [["Al", -2.028, 9.949, 8.537], ["Al", 1.959, 9.949, 8.537], ["Al", -2.018, 7.107, 8.537], ["Al", 1.969, 7.107, 8.537], ["Al", 5.967, 4.264, 8.537], ["Al", 1.979, 4.264, 8.537], ["Al", 5.977, 1.421, 8.537], ["Al", 1.989, 1.421, 8.537], ["Ni", 0.0, 0.0, 8.537], ["Ni", 3.988, 0.0, 8.537], ["Ni", 3.958, 8.528, 8.537], ["Ni", -0.029, 8.528, 8.537], ["Ni", 3.968, 5.685, 8.537], ["Ni", -0.02, 5.685, 8.537], ["Ni", 3.978, 2.843, 8.537], ["Ni", -0.01, 2.843, 8.537], ["Al", 3.953, 9.949, 6.5], ["Al", -0.034, 9.949, 6.5], ["Al", 3.963, 7.107, 6.5], ["Al", -0.025, 7.107, 6.5], ["Al", 3.973, 4.264, 6.5], ["Al", -0.015, 4.264, 6.5], ["Al", 3.983, 1.421, 6.5], ["Al", -0.005, 1.421, 6.5], ["Ni", 5.982, 0.0, 6.5], ["Ni", 1.994, 0.0, 6.5], ["Ni", 1.964, 8.528, 6.5], ["Ni", -2.023, 8.528, 6.5], ["Ni", 1.974, 5.685, 6.5], ["Ni", -2.014, 5.685, 6.5], ["Ni", 1.984, 2.843, 6.5], ["Ni", 5.972, 2.843, 6.5], ["W", 1.972, 6.837, 23.687], ["W", 5.968, 4.563, 23.687], ["W", 1.988, 2.289, 23.687], ["W", 5.984, 0.015, 23.687], ["W", -2.023, 9.111, 23.687], ["Si", 3.318, 4.576, 23.687], ["Si", -0.662, 2.302, 23.687], ["Si", 3.334, 0.027, 23.687], ["Si", 3.302, 9.124, 23.687], ["Si", -0.678, 6.85, 23.687], ["Si", 0.643, 4.551, 23.687], ["Si", 4.638, 2.276, 23.687], ["Si", 0.658, 0.002, 23.687], ["Si", 0.627, 9.099, 23.687], ["Si", 4.623, 6.825, 23.687], ["W", 3.97, 5.7, 25.95], ["W", -0.01, 3.426, 25.95], ["W", 3.986, 1.152, 25.95], ["W", 3.954, 10.248, 25.95], ["W", -0.025, 7.974, 25.95], ["Si", 5.316, 3.439, 25.95], ["Si", 1.336, 1.164, 25.95], ["Si", 1.304, 10.261, 25.95], ["Si", -2.676, 7.987, 25.95], ["Si", 1.32, 5.713, 25.95], ["Si", 2.64, 3.414, 25.95], ["Si", 6.636, 1.139, 25.95], ["Si", -1.371, 10.236, 25.95], ["Si", 2.625, 7.962, 25.95], ["Si", -1.355, 5.688, 25.95], ["Al", 3.939, 10.018, 14.385], ["Al", -0.027, 9.985, 14.6], ["Al", 4.064, 7.199, 14.672], ["Al", -0.102, 7.119, 14.612], ["Al", 3.881, 4.166, 14.671], ["Al", 0.064, 4.247, 14.605], ["Al", 3.997, 1.358, 14.38], ["Al", -0.008, 1.389, 14.596], ["Ni", 5.982, 0.005, 14.967], ["Ni", 1.995, 0.007, 15.015], ["Ni", 1.95, 8.699, 14.918], ["Ni", -2.041, 8.824, 14.943], ["Ni", 2.082, 5.862, 14.673], ["Ni", 5.863, 5.49, 14.68], ["Ni", 2.004, 2.561, 14.947], ["Ni", 5.986, 2.665, 14.94], ["Al", 1.944, 9.959, 12.626], ["Al", -2.016, 9.967, 12.639], ["Al", 1.968, 7.152, 12.653], ["Al", -2.021, 7.109, 12.682], ["Al", 1.986, 4.259, 12.678], ["Al", 5.971, 4.215, 12.652], ["Al", 1.978, 1.404, 12.639], ["Al", 5.995, 1.412, 12.628], ["Ni", -0.028, 11.35, 12.452], ["Ni", -0.009, 0.022, 12.451], ["Ni", -0.046, 8.541, 12.553], ["Ni", 3.967, 8.517, 12.552], ["Ni", -0.018, 5.686, 12.697], ["Ni", 3.971, 5.684, 12.642], ["Ni", 0.01, 2.83, 12.546], ["Ni", 3.97, 2.851, 12.54], ["Al", -0.036, 9.926, 10.528], ["Al", 3.956, 9.932, 10.541], ["Al", -0.026, 7.086, 10.587], ["Al", 3.965, 7.089, 10.573], ["Al", -0.012, 4.286, 10.585], ["Al", 3.972, 4.283, 10.571], ["Al", -0.002, 1.444, 10.526], ["Al", 3.981, 1.436, 10.539], ["Ni", 1.994, -0.001, 10.569], ["Ni", 5.982, -0.001, 10.551], ["Ni", -2.024, 8.506, 10.575], ["Ni", 1.967, 8.51, 10.571], ["Ni", -2.019, 5.683, 10.587], ["Ni", 1.98, 5.689, 10.586], ["Ni", 5.97, 2.86, 10.571], ["Ni", 1.986, 2.864, 10.573], ["W", 3.947, 10.244, 16.934], ["W", -0.037, 8.021, 17.016], ["W", 3.969, 5.697, 16.963], ["W", 0.001, 3.375, 17.019], ["W", 3.991, 1.155, 16.93], ["Si", -2.644, 7.929, 16.937], ["Si", 1.268, 5.679, 16.823], ["Si", 5.283, 3.474, 16.924], ["Si", 1.33, 1.184, 16.895], ["Si", 1.319, 10.232, 16.895], ["Si", 2.657, 7.928, 16.923], ["Si", -1.304, 5.719, 16.825], ["Si", 2.604, 3.469, 16.939], ["Si", 6.622, 1.162, 16.894], ["Si", -1.365, 10.211, 16.895], ["W", -2.022, 9.118, 19.185], ["W", 1.977, 6.833, 19.173], ["W", 5.962, 4.566, 19.174], ["W", 1.987, 2.279, 19.186], ["W", 5.983, 0.014, 19.189], ["Si", -0.677, 6.839, 19.156], ["Si", 3.306, 4.577, 19.172], ["Si", -0.68, 2.285, 19.18], ["Si", 3.334, 0.021, 19.138], ["Si", 3.305, 9.115, 19.143], ["Si", 4.632, 6.821, 19.171], ["Si", 0.641, 4.56, 19.156], ["Si", 4.634, 2.283, 19.142], ["Si", 0.658, 0.007, 19.14], ["Si", 0.644, 9.112, 19.18], ["W", -0.025, 7.973, 21.434], ["W", 3.97, 5.7, 21.436], ["W", -0.011, 3.427, 21.434], ["W", 3.986, 1.152, 21.434], ["W", 3.954, 10.247, 21.434], ["Si", 1.318, 5.711, 21.429], ["Si", 5.315, 3.437, 21.421], ["Si", 1.334, 1.158, 21.425], ["Si", 1.303, 10.26, 21.428], ["Si", -2.677, 7.986, 21.426], ["Si", -1.354, 5.689, 21.429], ["Si", 2.642, 3.413, 21.426], ["Si", 6.637, 1.139, 21.428], ["Si", -1.369, 10.241, 21.425], ["Si", 2.625, 7.963, 21.421]]}, "run_times": ["r²SCAN relaxation of a bulk crystal, in our DFT code (2 atoms): 6 s on 8 vCPUs (AMD EPYC).", "r²SCAN relaxation of a bulk crystal, in our DFT code (3 atoms): 30 s on 16 vCPUs (Intel Xeon).", "r²SCAN relaxation of the bulk crystals on their common plane lattice, in our DFT code (3 atoms): 39 s on 16 vCPUs (AMD EPYC).", "search for the stack's forms with the learned potentials PET-MAD-XS and PET-MAD, 2 runs (155 atoms): 778 to 897 s each on 16 vCPUs (AMD EPYC).", "r²SCAN relaxation of the stack, in our DFT code, 4 runs (153 to 155 atoms): 220 to 757 s each on 32 vCPUs (AMD EPYC, Intel Xeon).", "r²SCAN relaxation of the stack, in our DFT code, 2 runs (155 atoms): 18 to 24 s each on one H100.", "r²SCAN single point of a strained bulk crystal, in our DFT code (2 atoms): 127 s on 16 vCPUs (Intel Xeon).", "r²SCAN single point, in our DFT code, 2 runs (155 atoms): 1,547 to 1,960 s each on 32 vCPUs (Intel Xeon).", "r²SCAN relaxation of one of the parted halves, in our DFT code, 2 runs (75 to 80 atoms): 114 to 188 s each on 16 vCPUs (AMD EPYC, Intel Xeon).", "r²SCAN single point, in our DFT code, 2 runs (75 to 80 atoms): 669 to 1,190 s each on 16 vCPUs (AMD EPYC, Intel Xeon).", "PBEsol relaxation of a bulk crystal, in our DFT code (2 atoms): 8 s on 8 vCPUs (AMD EPYC).", "PBEsol relaxation of a bulk crystal, in our DFT code (3 atoms): 26 s on 16 vCPUs (AMD EPYC).", "PBEsol single point, in our DFT code, 2 runs (75 to 80 atoms): 229 to 374 s each on 16 vCPUs (AMD EPYC, Intel Xeon).", "RPBE relaxation of a bulk crystal, in our DFT code (2 atoms): 11 s on 8 vCPUs (AMD EPYC).", "RPBE relaxation of a bulk crystal, in our DFT code (3 atoms): 19 s on 16 vCPUs (AMD EPYC).", "RPBE single point, in our DFT code, 2 runs (75 to 80 atoms): 464 to 1,102 s each on 16 vCPUs (Intel Xeon).", "PBEsol single point, in our DFT code (155 atoms): 32 s on one H100.", "RPBE single point, in our DFT code (155 atoms): 36 s on one H100.", "r²SCAN transmission in our DFT code, 2 runs (310 atoms): 133 to 140 s each on one H100.", "PBEsol transmission in our DFT code (310 atoms): 91 s on one H100.", "LAK transmission in our DFT code (310 atoms): 171 s on one H100.", "PBEsol+SOC transmission in our DFT code (310 atoms): 523 s on one H100."]}